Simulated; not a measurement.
{"formula": "Ba2ErCu4O8", "space_group": "Cmmm", "property": "magnetic moments under pressure", "method": {"name": "r²SCAN, from cells of slightly less and more volume with the shape and atoms relaxed, at 0 K", "program": "our DFT code", "known_error": "In our tests of r²SCAN on three strongly magnetic metals, the net moment's fall with pressure was within 12% of the measured one in two of them, but three times too small in YFe₂, and in 29 crystals whose d ln m/d ln V was 1 or more, another meta-GGA found no magnetic order in half, and typically differed by a factor of two in the rest; none of those tests used our PAW files with 4f in the core."}, "notes": ["The remaining notes are on the crystal's structure and ground state.", "Er is calculated as trivalent, with its 4f electrons held in the core, so their moment and levels are left out. Its PAW file is pslibrary's, regenerated with an added f projector that was set by agreement with VASP.", "Without a U, r²SCAN can turn an insulating oxide or halide with moments into a metal.", "r²SCAN can give a metal moments that are too large, or that the real one lacks, and can choose the wrong order."], "structure": {"cell": {"a": 3.845, "b": 27.068, "c": 3.841}, "sites": [["Ba", "4i", 0, 0.1348, 0], ["Er", "2a", 0, 0, 0], ["Cu", "4j", 0, 0.2873, 0.5], ["Cu", "4j", 0, 0.44, 0.5], ["O", "4i", 0, 0.4483, 0], ["O", "4j", 0, 0.0515, 0.5], ["O", "4j", 0, 0.2181, 0.5], ["O", "4j", 0, 0.3545, 0.5]], "relaxed_in": "r²SCAN", "starting_structure": "a calculated one from the Materials Project"}, "values": {"log_moment_slope_with_log_volume": 0.23, "hydrostatic_bulk_modulus_GPa": 111}, "ground_state": {"method": "r²SCAN", "program": "our DFT code", "energy_above_hull_meV_per_atom": 0, "magnetic_order_without_4f_moments": "antiferromagnetic"}, "notes_on_the_results": {"notes": ["With 2% less and more volume (steps of 0.02 in ln V), and the shape and atoms relaxed, in the same magnetic order, the pressure changes by +2.39 and −2.06 GPa, which is a bulk modulus of 111 GPa. Each 1% of volume changes a by 0.10%, b by 0.56% and c by 0.35%.", "The integral of the spin density's size, which is 0.09 μB per atom, changes by −0.27% when squeezed and by +0.64% when stretched, so d ln m/d ln V is 0.23."]}, "run_times": {"this_property": ["Our DFT code, r²SCAN relaxation in a fixed cell, 9 runs (30 atoms, 243 k-points, spin-polarised): from 2.0 min (3 steps) to 3.5 min (4 steps) on 16 vCPUs (AMD EPYC), summing to 23 min."]}}